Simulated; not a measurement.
{"material": "amorphous Hf₀.₇Nb₀.₃O₁.₅₆N₀.₃₉ on GaN", "family": "amorphous insulators on GaN and silicon carbide", "design": {"channel": "GaN", "host": "Hf", "guest": "Nb", "share": 0.3, "nitrogen": 0.2}, "what": "one periodic stack of amorphous Hf₀.₇Nb₀.₃O₁.₅₆N₀.₃₉ and GaN(0001), with two interfaces", "formula": "Ga120Hf25Nb11H18N135O64", "method": "Quenched from the melt with the learned potential PET-MAD, and partly relaxed in r²SCAN with the channel's inner planes held. The barriers use this stack's line-up, HSE06 edges for the channel, and dielectric-dependent PBE0 edges for the vibrating glass. The channel is two mirrored halves, whose backs are capped with hydrogen and face each other across a gap.", "check_against_measurements": {"summary": "Barriers for holes were compared with 18 photoemission values from three groups, mostly of simple oxides on GaN. A change of insulator within one group's values was 0.63 eV off, against 1.03 eV for predicting no change, but among the metal oxides alone it was hardly better than predicting no change. Barriers for electrons failed the same check (1.6 eV off, no better than no change), and oxynitrides, the interface's own dipole and the other properties are unchecked.", "properties": {"barrier for holes": {"bar": "missed, with an error in a change of 0.63 eV, where 0.5 was allowed and predicting no change gives 1.03", "least_change_taken_as_resolved": "0.65 eV"}}, "failed": {"barrier for electrons": "an error in a change of 1.63 eV, against a bar of 0.50 and 1.60 for predicting no change"}}, "known_limit": "Against 12 measured cases on GaN and SiC, ten of this method's conduction edges were within about 0.8 eV, as often high as low. MgO's was about 3 eV too low, and that of an oxide of Al and Ti 1.5 eV too high. So a change in the barrier for electrons between insulators was no better than predicting none.", "caveats": ["By our own rule, a cell is partly crystallised if its cations' strongest Bragg peak is over half a perfect crystal's. Glassy ones have 0.15 to 0.4 of it, and some lie between.", "The hybrid's gaps of these glasses can miss those of real films by about 2 eV either way. Silica's is 9.9 eV against a measured 8.9 (Afanas'ev and Stesmans, 2000), and MgO's barriers on GaN are 2.3 eV for holes and 0.1 for electrons, against a measured 1.2 and 2.8 (Supardan and colleagues, 2019)."], "against_photoemission": "This very pair wasn't compared. In the check's HfO₂ on GaN, the barrier for holes is 0.31 eV above the median of 2 series of measurements (whose values span 1.3 eV). Nitrogen moves the valence edge, and this design may miss by another amount.", "quench_ps": 13.8, "partly_crystallised": false, "strongest_bragg_peak_of_the_cations": 0.344, "barriers_ev": {"electrons": 0.691, "holes": 0.261}, "r2scan_gap_at_one_k_point_ev": 2.162, "largest_force_left_ev_angstrom": 0.094, "structure_from_learned_potential": {"lattice_angstrom": [[9.567, 5.524, 0.0], [-9.567, 5.524, 0.0], [0.0, 0.0, 44.38]], "sites_fractional": [["Ga", 0.0027, 0.5006, 0.6322], ["Ga", 0.1714, 0.8363, 0.6313], ["Ga", 0.0064, 0.0001, 0.6334], ["Ga", 0.1753, 0.3408, 0.6341], ["Ga", 0.3381, 0.6684, 0.6323], ["Ga", 0.3371, 0.1663, 0.6294], ["Ga", 0.5052, 0.4995, 0.6331], ["Ga", 0.6706, 0.8335, 0.6331], ["Ga", 0.5008, 0.9942, 0.6306], ["Ga", 0.6648, 0.3321, 0.6289], ["Ga", 0.8369, 0.667, 0.6315], ["Ga", 0.8361, 0.172, 0.6347], ["N", 0.1699, 0.6669, 0.6181], ["N", 0.3376, 0.9977, 0.6161], ["N", 0.1674, 0.1699, 0.6186], ["N", 0.3404, 0.5039, 0.6181], ["N", 0.5053, 0.8304, 0.6173], ["N", 0.5003, 0.3346, 0.6159], ["N", 0.6703, 0.668, 0.6181], ["N", 0.8378, 0.0034, 0.6205], ["N", 0.6683, 0.1648, 0.6175], ["N", 0.8363, 0.5001, 0.6177], ["N", 0.0027, 0.8332, 0.6174], ["N", 0.0049, 0.3344, 0.6192], ["Ga", 0.1673, 0.6667, 0.5739], ["Ga", 0.3339, 0.9993, 0.5728], ["Ga", 0.1661, 0.1674, 0.5741], ["Ga", 0.3343, 0.5004, 0.5741], ["Ga", 0.5007, 0.8324, 0.5735], ["Ga", 0.4998, 0.334, 0.5727], ["Ga", 0.6666, 0.6667, 0.574], ["Ga", 0.8339, 0.0007, 0.5749], ["Ga", 0.6672, 0.1659, 0.5736], ["Ga", 0.8344, 0.5006, 0.5734], ["Ga", 0.0004, 0.8335, 0.5736], ["Ga", 0.0008, 0.3331, 0.5745], ["N", 0.0, 0.5, 0.5593], ["N", 0.1667, 0.8333, 0.5593], ["N", 0.0, 0.0, 0.5593], ["N", 0.1667, 0.3333, 0.5593], ["N", 0.3333, 0.6667, 0.5593], ["N", 0.3333, 0.1667, 0.5593], ["N", 0.5, 0.5, 0.5593], ["N", 0.6667, 0.8333, 0.5593], ["N", 0.5, 0.0, 0.5593], ["N", 0.6667, 0.3333, 0.5593], ["N", 0.8333, 0.6667, 0.5593], ["N", 0.8333, 0.1667, 0.5593], ["Ga", 0.0, 0.5, 0.5152], ["Ga", 0.1667, 0.8333, 0.5152], ["Ga", 0.0, 0.0, 0.5152], ["Ga", 0.1667, 0.3333, 0.5152], ["Ga", 0.3333, 0.6667, 0.5152], ["Ga", 0.3333, 0.1667, 0.5152], ["Ga", 0.5, 0.5, 0.5152], ["Ga", 0.6667, 0.8333, 0.5152], ["Ga", 0.5, 0.0, 0.5152], ["Ga", 0.6667, 0.3333, 0.5152], ["Ga", 0.8333, 0.6667, 0.5152], ["Ga", 0.8333, 0.1667, 0.5152], ["N", 0.1667, 0.6667, 0.5007], ["N", 0.3333, 1.0, 0.5007], ["N", 0.1667, 0.1667, 0.5007], ["N", 0.3333, 0.5, 0.5007], ["N", 0.5, 0.8333, 0.5007], ["N", 0.5, 0.3333, 0.5007], ["N", 0.6667, 0.6667, 0.5007], ["N", 0.8333, 1.0, 0.5007], ["N", 0.6667, 0.1667, 0.5007], ["N", 0.8333, 0.5, 0.5007], ["N", 0.0, 0.8333, 0.5007], ["N", 1.0, 0.3333, 0.5007], ["Ga", 0.1667, 0.6667, 0.4566], ["Ga", 0.3333, 1.0, 0.4566], ["Ga", 0.1667, 0.1667, 0.4566], ["Ga", 0.3333, 0.5, 0.4566], ["Ga", 0.5, 0.8333, 0.4566], ["Ga", 0.5, 0.3333, 0.4566], ["Ga", 0.6667, 0.6667, 0.4566], ["Ga", 0.8333, 1.0, 0.4566], ["Ga", 0.6667, 0.1667, 0.4566], ["Ga", 0.8333, 0.5, 0.4566], ["Ga", 0.0, 0.8333, 0.4566], ["Ga", 1.0, 0.3333, 0.4566], ["N", 0.0, 0.5, 0.4422], ["N", 0.1667, 0.8333, 0.4422], ["N", 0.0, 0.0, 0.4422], ["N", 0.1667, 0.3333, 0.4422], ["N", 0.3333, 0.6667, 0.4422], ["N", 0.3333, 0.1667, 0.4422], ["N", 0.5, 0.5, 0.4422], ["N", 0.6667, 0.8333, 0.4422], ["N", 0.5, 0.0, 0.4422], ["N", 0.6667, 0.3333, 0.4422], ["N", 0.8333, 0.6667, 0.4422], ["N", 0.8333, 0.1667, 0.4422], ["Ga", 0.0, 0.5, 0.3981], ["Ga", 0.1667, 0.8333, 0.3981], ["Ga", 0.0, 0.0, 0.3981], ["Ga", 0.1667, 0.3333, 0.3981], ["Ga", 0.3333, 0.6667, 0.3981], ["Ga", 0.3333, 0.1667, 0.3981], ["Ga", 0.5, 0.5, 0.3981], ["Ga", 0.6667, 0.8333, 0.3981], ["Ga", 0.5, 0.0, 0.3981], ["Ga", 0.6667, 0.3333, 0.3981], ["Ga", 0.8333, 0.6667, 0.3981], ["Ga", 0.8333, 0.1667, 0.3981], ["N", 0.1667, 0.6667, 0.3837], ["N", 0.3333, 1.0, 0.3837], ["N", 0.1667, 0.1667, 0.3837], ["N", 0.3333, 0.5, 0.3837], ["N", 0.5, 0.8333, 0.3837], ["N", 0.5, 0.3333, 0.3837], ["N", 0.6667, 0.6667, 0.3837], ["N", 0.8333, 1.0, 0.3837], ["N", 0.6667, 0.1667, 0.3837], ["N", 0.8333, 0.5, 0.3837], ["N", 0.0, 0.8333, 0.3837], ["N", 1.0, 0.3333, 0.3837], ["H", 0.3333, 1.0, 0.3607], ["H", 0.1667, 0.1667, 0.3607], ["H", 0.3333, 0.5, 0.3607], ["H", 0.5, 0.8333, 0.3607], ["H", 0.6667, 0.6667, 0.3607], ["H", 0.6667, 0.1667, 0.3607], ["H", 0.8333, 0.5, 0.3607], ["H", 0.0, 0.8333, 0.3607], ["H", 1.0, 0.3333, 0.3607], ["Ga", 0.9966, 0.502, 0.0011], ["Ga", 0.1664, 0.8357, 0.002], ["Ga", 0.9979, 0.9998, 0.0011], ["Ga", 0.1687, 0.3364, 0.0002], ["Ga", 0.3318, 0.6708, 0.0006], ["Ga", 0.3291, 0.1671, 0.9997], ["Ga", 0.4968, 0.4999, 0.002], ["Ga", 0.6641, 0.8376, 0.0025], ["Ga", 0.4964, 0.0079, 0.9958], ["Ga", 0.665, 0.3333, 0.001], ["Ga", 0.8302, 0.6684, 0.0014], ["Ga", 0.8315, 0.1673, 0.0002], ["N", 0.1647, 0.6676, 0.0154], ["N", 0.3335, 0.004, 0.0144], ["N", 0.1642, 0.1673, 0.0149], ["N", 0.3312, 0.5035, 0.015], ["N", 0.4964, 0.8406, 0.014], ["N", 0.4974, 0.3327, 0.0144], ["N", 0.6632, 0.6687, 0.015], ["N", 0.8327, 0.0023, 0.0153], ["N", 0.6655, 0.1668, 0.014], ["N", 0.8291, 0.5011, 0.0154], ["N", 0.9982, 0.8339, 0.015], ["N", 0.999, 0.3346, 0.0137], ["Ga", 0.1667, 0.6667, 0.059], ["Ga", 0.3347, 0.0011, 0.0582], ["Ga", 0.1668, 0.1667, 0.0586], ["Ga", 0.3327, 0.5005, 0.0588], ["Ga", 0.4989, 0.835, 0.0581], ["Ga", 0.4996, 0.3328, 0.0586], ["Ga", 0.6664, 0.6669, 0.059], ["Ga", 0.8337, 0.0007, 0.059], ["Ga", 0.666, 0.1658, 0.0581], ["Ga", 0.8328, 0.5, 0.0589], ["Ga", 0.0, 0.8335, 0.0589], ["Ga", 1.0, 0.3333, 0.0582], ["N", 0.0, 0.5, 0.0729], ["N", 0.1667, 0.8333, 0.0729], ["N", 0.0, 0.0, 0.0729], ["N", 0.1667, 0.3333, 0.0729], ["N", 0.3333, 0.6667, 0.0729], ["N", 0.3333, 0.1667, 0.0729], ["N", 0.5, 0.5, 0.0729], ["N", 0.6667, 0.8333, 0.0729], ["N", 0.5, 0.0, 0.0729], ["N", 0.6667, 0.3333, 0.0729], ["N", 0.8333, 0.6667, 0.0729], ["N", 0.8333, 0.1667, 0.0729], ["Ga", 0.0, 0.5, 0.117], ["Ga", 0.1667, 0.8333, 0.117], ["Ga", 0.0, 0.0, 0.117], ["Ga", 0.1667, 0.3333, 0.117], ["Ga", 0.3333, 0.6667, 0.117], ["Ga", 0.3333, 0.1667, 0.117], ["Ga", 0.5, 0.5, 0.117], ["Ga", 0.6667, 0.8333, 0.117], ["Ga", 0.5, 0.0, 0.117], ["Ga", 0.6667, 0.3333, 0.117], ["Ga", 0.8333, 0.6667, 0.117], ["Ga", 0.8333, 0.1667, 0.117], ["N", 0.1667, 0.6667, 0.1315], ["N", 0.3333, 1.0, 0.1315], ["N", 0.1667, 0.1667, 0.1315], ["N", 0.3333, 0.5, 0.1315], ["N", 0.5, 0.8333, 0.1315], ["N", 0.5, 0.3333, 0.1315], ["N", 0.6667, 0.6667, 0.1315], ["N", 0.8333, 1.0, 0.1315], ["N", 0.6667, 0.1667, 0.1315], ["N", 0.8333, 0.5, 0.1315], ["N", 0.0, 0.8333, 0.1315], ["N", 1.0, 0.3333, 0.1315], ["Ga", 0.1667, 0.6667, 0.1756], ["Ga", 0.3333, 1.0, 0.1756], ["Ga", 0.1667, 0.1667, 0.1756], ["Ga", 0.3333, 0.5, 0.1756], ["Ga", 0.5, 0.8333, 0.1756], ["Ga", 0.5, 0.3333, 0.1756], ["Ga", 0.6667, 0.6667, 0.1756], ["Ga", 0.8333, 1.0, 0.1756], ["Ga", 0.6667, 0.1667, 0.1756], ["Ga", 0.8333, 0.5, 0.1756], ["Ga", 0.0, 0.8333, 0.1756], ["Ga", 1.0, 0.3333, 0.1756], ["N", 0.0, 0.5, 0.19], ["N", 0.1667, 0.8333, 0.19], ["N", 0.0, 0.0, 0.19], ["N", 0.1667, 0.3333, 0.19], ["N", 0.3333, 0.6667, 0.19], ["N", 0.3333, 0.1667, 0.19], ["N", 0.5, 0.5, 0.19], ["N", 0.6667, 0.8333, 0.19], ["N", 0.5, 0.0, 0.19], ["N", 0.6667, 0.3333, 0.19], ["N", 0.8333, 0.6667, 0.19], ["N", 0.8333, 0.1667, 0.19], ["Ga", 0.0, 0.5, 0.2341], ["Ga", 0.1667, 0.8333, 0.2341], ["Ga", 0.0, 0.0, 0.2341], ["Ga", 0.1667, 0.3333, 0.2341], ["Ga", 0.3333, 0.6667, 0.2341], ["Ga", 0.3333, 0.1667, 0.2341], ["Ga", 0.5, 0.5, 0.2341], ["Ga", 0.6667, 0.8333, 0.2341], ["Ga", 0.5, 0.0, 0.2341], ["Ga", 0.6667, 0.3333, 0.2341], ["Ga", 0.8333, 0.6667, 0.2341], ["Ga", 0.8333, 0.1667, 0.2341], ["N", 0.1667, 0.6667, 0.2485], ["N", 0.3333, 1.0, 0.2485], ["N", 0.1667, 0.1667, 0.2485], ["N", 0.3333, 0.5, 0.2485], ["N", 0.5, 0.8333, 0.2485], ["N", 0.5, 0.3333, 0.2485], ["N", 0.6667, 0.6667, 0.2485], ["N", 0.8333, 1.0, 0.2485], ["N", 0.6667, 0.1667, 0.2485], ["N", 0.8333, 0.5, 0.2485], ["N", 0.0, 0.8333, 0.2485], ["N", 1.0, 0.3333, 0.2485], ["H", 0.3333, 1.0, 0.2715], ["H", 0.1667, 0.1667, 0.2715], ["H", 0.3333, 0.5, 0.2715], ["H", 0.5, 0.8333, 0.2715], ["H", 0.6667, 0.6667, 0.2715], ["H", 0.6667, 0.1667, 0.2715], ["H", 0.8333, 0.5, 0.2715], ["H", 0.0, 0.8333, 0.2715], ["H", 1.0, 0.3333, 0.2715], ["O", 0.8714, 0.2691, 0.7864], ["O", 0.1074, 0.9663, 0.9075], ["Hf", 0.6205, 0.1573, 0.6951], ["O", 0.8938, 0.0017, 0.9065], ["Nb", 0.8542, 0.5352, 0.9341], ["O", 0.445, 0.1171, 0.7183], ["N", 0.4508, 0.6058, 0.7256], ["Hf", 0.0229, 0.2597, 0.8114], ["O", 0.8231, 0.6603, 0.6742], ["O", 0.1988, 0.7105, 0.7848], ["Nb", 0.6079, 0.2583, 0.9201], ["O", 0.9105, 0.5596, 0.805], ["O", 0.1519, 0.2813, 0.8482], ["O", 0.2173, 0.3959, 0.6749], ["Hf", 0.5842, 0.5482, 0.8752], ["O", 0.6209, 0.4188, 0.7799], ["O", 0.9556, 0.2077, 0.7327], ["N", 0.9386, 0.0633, 0.7816], ["O", 0.4759, 0.4945, 0.9605], ["Hf", 0.5303, 0.6667, 0.9338], ["Hf", 0.1801, 0.6842, 0.6988], ["O", 0.6865, 0.235, 0.8339], ["N", 0.2529, 0.6018, 0.8545], ["O", 0.1503, 0.5365, 0.9101], ["Hf", 0.5922, 0.5742, 0.7594], ["O", 0.5587, 0.7193, 0.8523], ["Hf", 0.9137, 0.8381, 0.9258], ["O", 0.6501, 0.8409, 0.9608], ["O", 0.2417, 0.0826, 0.7555], ["Hf", 0.6879, 0.4878, 0.7], ["O", 0.416, 0.1625, 0.9045], ["O", 0.8221, 0.6735, 0.9596], ["O", 0.6387, 0.9598, 0.7959], ["N", 0.7611, 0.6593, 0.7317], ["Hf", 0.2755, 0.5794, 0.7578], ["O", 0.3223, 0.6725, 0.9583], ["Hf", 0.2034, 0.4311, 0.8813], ["O", 0.7998, 0.3789, 0.903], ["O", 0.1464, 0.8245, 0.7274], ["Nb", 0.8838, 0.883, 0.7677], ["N", 0.516, 0.4831, 0.6757], ["O", 0.4499, 0.9217, 0.8442], ["N", 0.4275, 0.182, 0.8073], ["Hf", 0.8299, 0.2448, 0.8696], ["O", 0.8327, 0.1472, 0.9573], ["Hf", 0.7608, 0.3671, 0.7976], ["O", 0.7437, 0.888, 0.7407], ["O", 0.0732, 0.7361, 0.844], ["Nb", 0.3147, 0.2364, 0.8268], ["O", 0.0327, 0.847, 0.7882], ["Nb", 0.1653, 0.6687, 0.9356], ["O", 0.6289, 0.0168, 0.7246], ["Hf", 0.6453, 0.9986, 0.9346], ["O", 0.3261, 0.1324, 0.6688], ["O", 0.2126, 0.0853, 0.8514], ["O", 0.8278, 0.2087, 0.6758], ["Nb", 0.1237, 0.1835, 0.7491], ["O", 0.1836, 0.8437, 0.9604], ["O", 0.973, 0.3931, 0.8418], ["Hf", 0.3711, 0.3327, 0.928], ["O", 0.3242, 0.1665, 0.9578], ["O", 0.2367, 0.3789, 0.747], ["Hf", 0.4654, 0.21, 0.7584], ["O", 0.5235, 0.9768, 0.672], ["O", 0.9871, 0.2761, 0.8983], ["O", 0.7633, 0.5969, 0.8528], ["N", 0.0972, 0.5187, 0.73], ["N", 0.9855, 0.6883, 0.9145], ["Hf", 0.7666, 0.0898, 0.759], ["Hf", 0.3996, 0.7761, 0.8736], ["O", 0.1484, 0.4606, 0.7953], ["O", 0.8897, 0.1221, 0.8469], ["O", 0.0179, 0.515, 0.6745], ["O", 0.6798, 0.3402, 0.9591], ["O", 0.7023, 0.7058, 0.9099], ["O", 0.4465, 0.3992, 0.8478], ["O", 0.1752, 0.8383, 0.6731], ["Hf", 0.514, 0.8147, 0.705], ["O", 0.9842, 0.9928, 0.9593], ["Hf", 0.009, 0.1753, 0.9352], ["O", 0.9348, 0.8886, 0.8495], ["Hf", 0.836, 0.8254, 0.7001], ["N", 0.7449, 0.737, 0.7963], ["O", 0.0105, 0.965, 0.6749], ["Hf", 0.1083, 0.5851, 0.8237], ["N", 0.4632, 0.6381, 0.7872], ["Nb", 0.364, 0.4283, 0.7019], ["O", 0.5027, 0.3886, 0.731], ["O", 0.0029, 0.9573, 0.7309], ["Hf", 0.204, 0.0171, 0.6997], ["Hf", 0.2817, 0.9916, 0.9272], ["O", 0.6619, 0.1209, 0.8985], ["O", 0.5304, 0.8243, 0.9095], ["Hf", 0.5228, 0.0601, 0.8121], ["Nb", 0.5988, 0.7729, 0.8108], ["O", 0.191, 0.2341, 0.7937], ["O", 0.1871, 0.2343, 0.9046], ["N", 0.9937, 0.5318, 0.9592], ["N", 0.5066, 0.0407, 0.9526], ["O", 0.6473, 0.326, 0.6704], ["O", 0.6302, 0.1808, 0.7716], ["N", 0.3995, 0.5181, 0.9023], ["O", 0.6774, 0.8267, 0.677], ["N", 0.781, 0.3567, 0.7208], ["Nb", 0.9468, 0.3663, 0.7085], ["Nb", 0.9137, 0.7293, 0.8302], ["O", 0.1736, 0.3166, 0.9589], ["O", 0.3466, 0.6991, 0.6747], ["O", 0.2882, 0.8278, 0.9058], ["O", 0.3861, 0.974, 0.7758], ["Nb", 0.1976, 0.8654, 0.7676], ["Hf", 0.0398, 0.0776, 0.8706], ["O", 0.3445, 0.7675, 0.7312], ["O", 0.2132, 0.2052, 0.7109], ["N", 0.5841, 0.4158, 0.9107]]}, "structure_after_r2scan": {"lattice_angstrom": [[9.567, 5.524, 0.0], [-9.567, 5.524, 0.0], [0.0, 0.0, 44.38]], "sites_fractional": [["Ga", 0.001, 0.5, 0.6322], ["Ga", 0.1699, 0.8357, 0.6314], ["Ga", 0.004, 0.9984, 0.6336], ["Ga", 0.1731, 0.3392, 0.6337], ["Ga", 0.3365, 0.6679, 0.6326], ["Ga", 0.3353, 0.1652, 0.6295], ["Ga", 0.5022, 0.4979, 0.6333], ["Ga", 0.6683, 0.8323, 0.6332], ["Ga", 0.4994, 0.9937, 0.6304], ["Ga", 0.6629, 0.3311, 0.629], ["Ga", 0.8347, 0.6657, 0.6319], ["Ga", 0.8337, 0.1713, 0.6346], ["N", 0.1688, 0.6665, 0.618], ["N", 0.336, 0.997, 0.616], ["N", 0.1655, 0.1684, 0.6185], ["N", 0.3384, 0.5033, 0.618], ["N", 0.5036, 0.8297, 0.6172], ["N", 0.4985, 0.3337, 0.6159], ["N", 0.6685, 0.667, 0.6182], ["N", 0.8358, 0.0025, 0.6204], ["N", 0.6667, 0.1645, 0.6172], ["N", 0.8343, 0.4992, 0.6178], ["N", 0.0008, 0.8317, 0.6175], ["N", 0.0031, 0.3338, 0.6189], ["Ga", 0.1673, 0.6668, 0.574], ["Ga", 0.3337, 0.9993, 0.5729], ["Ga", 0.1657, 0.1672, 0.5742], ["Ga", 0.3343, 0.5005, 0.5742], ["Ga", 0.5005, 0.8323, 0.5736], ["Ga", 0.4995, 0.334, 0.5729], ["Ga", 0.6664, 0.6666, 0.5742], ["Ga", 0.8337, 0.0007, 0.575], ["Ga", 0.667, 0.166, 0.5736], ["Ga", 0.8341, 0.5006, 0.5736], ["Ga", 0.0001, 0.8332, 0.5738], ["Ga", 0.0005, 0.3331, 0.5745], ["N", 0.0, 0.5, 0.5593], ["N", 0.1667, 0.8333, 0.5593], ["N", 0.0, 0.0, 0.5593], ["N", 0.1667, 0.3333, 0.5593], ["N", 0.3333, 0.6667, 0.5593], ["N", 0.3333, 0.1667, 0.5593], ["N", 0.5, 0.5, 0.5593], ["N", 0.6667, 0.8333, 0.5593], ["N", 0.5, 0.0, 0.5593], ["N", 0.6667, 0.3333, 0.5593], ["N", 0.8333, 0.6667, 0.5593], ["N", 0.8333, 0.1667, 0.5593], ["Ga", 0.0, 0.5, 0.5152], ["Ga", 0.1667, 0.8333, 0.5152], ["Ga", 0.0, 0.0, 0.5152], ["Ga", 0.1667, 0.3333, 0.5152], ["Ga", 0.3333, 0.6667, 0.5152], ["Ga", 0.3333, 0.1667, 0.5152], ["Ga", 0.5, 0.5, 0.5152], ["Ga", 0.6667, 0.8333, 0.5152], ["Ga", 0.5, 0.0, 0.5152], ["Ga", 0.6667, 0.3333, 0.5152], ["Ga", 0.8333, 0.6667, 0.5152], ["Ga", 0.8333, 0.1667, 0.5152], ["N", 0.1667, 0.6667, 0.5007], ["N", 0.3333, 1.0, 0.5007], ["N", 0.1667, 0.1667, 0.5007], ["N", 0.3333, 0.5, 0.5007], ["N", 0.5, 0.8333, 0.5007], ["N", 0.5, 0.3333, 0.5007], ["N", 0.6667, 0.6667, 0.5007], ["N", 0.8333, 1.0, 0.5007], ["N", 0.6667, 0.1667, 0.5007], ["N", 0.8333, 0.5, 0.5007], ["N", 0.0, 0.8333, 0.5007], ["N", 1.0, 0.3333, 0.5007], ["Ga", 0.1667, 0.6667, 0.4566], ["Ga", 0.3333, 1.0, 0.4566], ["Ga", 0.1667, 0.1667, 0.4566], ["Ga", 0.3333, 0.5, 0.4566], ["Ga", 0.5, 0.8333, 0.4566], ["Ga", 0.5, 0.3333, 0.4566], ["Ga", 0.6667, 0.6667, 0.4566], ["Ga", 0.8333, 1.0, 0.4566], ["Ga", 0.6667, 0.1667, 0.4566], ["Ga", 0.8333, 0.5, 0.4566], ["Ga", 0.0, 0.8333, 0.4566], ["Ga", 1.0, 0.3333, 0.4566], ["N", 0.0, 0.5, 0.4422], ["N", 0.1667, 0.8333, 0.4422], ["N", 0.0, 0.0, 0.4422], ["N", 0.1667, 0.3333, 0.4422], ["N", 0.3333, 0.6667, 0.4422], ["N", 0.3333, 0.1667, 0.4422], ["N", 0.5, 0.5, 0.4422], ["N", 0.6667, 0.8333, 0.4422], ["N", 0.5, 0.0, 0.4422], ["N", 0.6667, 0.3333, 0.4422], ["N", 0.8333, 0.6667, 0.4422], ["N", 0.8333, 0.1667, 0.4422], ["Ga", 0.0, 0.5, 0.3981], ["Ga", 0.1667, 0.8333, 0.3981], ["Ga", 0.0, 0.0, 0.3981], ["Ga", 0.1667, 0.3333, 0.3981], ["Ga", 0.3333, 0.6667, 0.3981], ["Ga", 0.3333, 0.1667, 0.3981], ["Ga", 0.5, 0.5, 0.3981], ["Ga", 0.6667, 0.8333, 0.3981], ["Ga", 0.5, 0.0, 0.3981], ["Ga", 0.6667, 0.3333, 0.3981], ["Ga", 0.8333, 0.6667, 0.3981], ["Ga", 0.8333, 0.1667, 0.3981], ["N", 0.1667, 0.6667, 0.3837], ["N", 0.3333, 1.0, 0.3837], ["N", 0.1667, 0.1667, 0.3837], ["N", 0.3333, 0.5, 0.3837], ["N", 0.5, 0.8333, 0.3837], ["N", 0.5, 0.3333, 0.3837], ["N", 0.6667, 0.6667, 0.3837], ["N", 0.8333, 1.0, 0.3837], ["N", 0.6667, 0.1667, 0.3837], ["N", 0.8333, 0.5, 0.3837], ["N", 0.0, 0.8333, 0.3837], ["N", 1.0, 0.3333, 0.3837], ["H", 0.3333, 1.0, 0.3607], ["H", 0.1667, 0.1667, 0.3607], ["H", 0.3333, 0.5, 0.3607], ["H", 0.5, 0.8333, 0.3607], ["H", 0.6667, 0.6667, 0.3607], ["H", 0.6667, 0.1667, 0.3607], ["H", 0.8333, 0.5, 0.3607], ["H", 0.0, 0.8333, 0.3607], ["H", 1.0, 0.3333, 0.3607], ["Ga", 0.9973, 0.5006, 0.0014], ["Ga", 0.168, 0.8348, 0.0006], ["Ga", 0.9977, 0.9968, 0.0004], ["Ga", 0.1678, 0.3336, 0.0005], ["Ga", 0.332, 0.6686, 0.0003], ["Ga", 0.3305, 0.1637, 0.9974], ["Ga", 0.4969, 0.4989, 0.0023], ["Ga", 0.6652, 0.8355, 0.002], ["Ga", 0.5011, 0.0089, 0.9953], ["Ga", 0.6641, 0.3328, 0.0001], ["Ga", 0.8296, 0.6659, 0.0016], ["Ga", 0.8326, 0.1666, 0.0003], ["N", 0.166, 0.6676, 0.015], ["N", 0.335, 0.0026, 0.0135], ["N", 0.1661, 0.1642, 0.014], ["N", 0.3305, 0.5016, 0.0152], ["N", 0.4977, 0.8388, 0.0135], ["N", 0.4955, 0.33, 0.0139], ["N", 0.6635, 0.6672, 0.0153], ["N", 0.8335, 0.0007, 0.0151], ["N", 0.6678, 0.1685, 0.0141], ["N", 0.8293, 0.4993, 0.0153], ["N", 0.9994, 0.8319, 0.0145], ["N", 0.9998, 0.3334, 0.014], ["Ga", 0.1669, 0.6671, 0.0587], ["Ga", 0.3348, 0.0012, 0.0576], ["Ga", 0.1673, 0.1662, 0.0581], ["Ga", 0.3325, 0.5005, 0.0588], ["Ga", 0.4991, 0.835, 0.0577], ["Ga", 0.499, 0.332, 0.0582], ["Ga", 0.6664, 0.6669, 0.0591], ["Ga", 0.8338, 0.0005, 0.0588], ["Ga", 0.6663, 0.1662, 0.058], ["Ga", 0.8325, 0.4995, 0.0589], ["Ga", 0.0004, 0.8334, 0.0586], ["Ga", 0.9999, 0.3331, 0.0584], ["N", 0.0, 0.5, 0.0729], ["N", 0.1667, 0.8333, 0.0729], ["N", 0.0, 0.0, 0.0729], ["N", 0.1667, 0.3333, 0.0729], ["N", 0.3333, 0.6667, 0.0729], ["N", 0.3333, 0.1667, 0.0729], ["N", 0.5, 0.5, 0.0729], ["N", 0.6667, 0.8333, 0.0729], ["N", 0.5, 0.0, 0.0729], ["N", 0.6667, 0.3333, 0.0729], ["N", 0.8333, 0.6667, 0.0729], ["N", 0.8333, 0.1667, 0.0729], ["Ga", 0.0, 0.5, 0.117], ["Ga", 0.1667, 0.8333, 0.117], ["Ga", 0.0, 0.0, 0.117], ["Ga", 0.1667, 0.3333, 0.117], ["Ga", 0.3333, 0.6667, 0.117], ["Ga", 0.3333, 0.1667, 0.117], ["Ga", 0.5, 0.5, 0.117], ["Ga", 0.6667, 0.8333, 0.117], ["Ga", 0.5, 0.0, 0.117], ["Ga", 0.6667, 0.3333, 0.117], ["Ga", 0.8333, 0.6667, 0.117], ["Ga", 0.8333, 0.1667, 0.117], ["N", 0.1667, 0.6667, 0.1315], ["N", 0.3333, 1.0, 0.1315], ["N", 0.1667, 0.1667, 0.1315], ["N", 0.3333, 0.5, 0.1315], ["N", 0.5, 0.8333, 0.1315], ["N", 0.5, 0.3333, 0.1315], ["N", 0.6667, 0.6667, 0.1315], ["N", 0.8333, 1.0, 0.1315], ["N", 0.6667, 0.1667, 0.1315], ["N", 0.8333, 0.5, 0.1315], ["N", 0.0, 0.8333, 0.1315], ["N", 1.0, 0.3333, 0.1315], ["Ga", 0.1667, 0.6667, 0.1756], ["Ga", 0.3333, 1.0, 0.1756], ["Ga", 0.1667, 0.1667, 0.1756], ["Ga", 0.3333, 0.5, 0.1756], ["Ga", 0.5, 0.8333, 0.1756], ["Ga", 0.5, 0.3333, 0.1756], ["Ga", 0.6667, 0.6667, 0.1756], ["Ga", 0.8333, 1.0, 0.1756], ["Ga", 0.6667, 0.1667, 0.1756], ["Ga", 0.8333, 0.5, 0.1756], ["Ga", 0.0, 0.8333, 0.1756], ["Ga", 1.0, 0.3333, 0.1756], ["N", 0.0, 0.5, 0.19], ["N", 0.1667, 0.8333, 0.19], ["N", 0.0, 0.0, 0.19], ["N", 0.1667, 0.3333, 0.19], ["N", 0.3333, 0.6667, 0.19], ["N", 0.3333, 0.1667, 0.19], ["N", 0.5, 0.5, 0.19], ["N", 0.6667, 0.8333, 0.19], ["N", 0.5, 0.0, 0.19], ["N", 0.6667, 0.3333, 0.19], ["N", 0.8333, 0.6667, 0.19], ["N", 0.8333, 0.1667, 0.19], ["Ga", 0.0, 0.5, 0.2341], ["Ga", 0.1667, 0.8333, 0.2341], ["Ga", 0.0, 0.0, 0.2341], ["Ga", 0.1667, 0.3333, 0.2341], ["Ga", 0.3333, 0.6667, 0.2341], ["Ga", 0.3333, 0.1667, 0.2341], ["Ga", 0.5, 0.5, 0.2341], ["Ga", 0.6667, 0.8333, 0.2341], ["Ga", 0.5, 0.0, 0.2341], ["Ga", 0.6667, 0.3333, 0.2341], ["Ga", 0.8333, 0.6667, 0.2341], ["Ga", 0.8333, 0.1667, 0.2341], ["N", 0.1667, 0.6667, 0.2485], ["N", 0.3333, 1.0, 0.2485], ["N", 0.1667, 0.1667, 0.2485], ["N", 0.3333, 0.5, 0.2485], ["N", 0.5, 0.8333, 0.2485], ["N", 0.5, 0.3333, 0.2485], ["N", 0.6667, 0.6667, 0.2485], ["N", 0.8333, 1.0, 0.2485], ["N", 0.6667, 0.1667, 0.2485], ["N", 0.8333, 0.5, 0.2485], ["N", 0.0, 0.8333, 0.2485], ["N", 1.0, 0.3333, 0.2485], ["H", 0.3333, 1.0, 0.2715], ["H", 0.1667, 0.1667, 0.2715], ["H", 0.3333, 0.5, 0.2715], ["H", 0.5, 0.8333, 0.2715], ["H", 0.6667, 0.6667, 0.2715], ["H", 0.6667, 0.1667, 0.2715], ["H", 0.8333, 0.5, 0.2715], ["H", 0.0, 0.8333, 0.2715], ["H", 1.0, 0.3333, 0.2715], ["O", 0.8592, 0.2665, 0.786], ["O", 0.0832, 0.9524, 0.9046], ["Hf", 0.6076, 0.1535, 0.6953], ["O", 0.874, 0.9901, 0.9075], ["Nb", 0.8501, 0.5207, 0.9357], ["O", 0.4325, 0.1127, 0.7188], ["N", 0.4411, 0.5997, 0.7262], ["Hf", 0.0088, 0.2526, 0.811], ["O", 0.8164, 0.6564, 0.6744], ["O", 0.1828, 0.7031, 0.7841], ["Nb", 0.5845, 0.2347, 0.9203], ["O", 0.8954, 0.5535, 0.8043], ["O", 0.1326, 0.2673, 0.8478], ["O", 0.2112, 0.3906, 0.6743], ["Hf", 0.5658, 0.5288, 0.8754], ["O", 0.6069, 0.412, 0.7803], ["O", 0.9464, 0.2044, 0.7319], ["N", 0.9279, 0.0608, 0.7807], ["O", 0.4719, 0.4967, 0.9612], ["Hf", 0.5197, 0.6651, 0.9338], ["Hf", 0.1765, 0.6827, 0.6986], ["O", 0.6711, 0.2226, 0.8343], ["N", 0.239, 0.5885, 0.8537], ["O", 0.1381, 0.5251, 0.9097], ["Hf", 0.58, 0.5709, 0.76], ["O", 0.5442, 0.7046, 0.8531], ["Hf", 0.8937, 0.8191, 0.9259], ["O", 0.6569, 0.8363, 0.9602], ["O", 0.2296, 0.0762, 0.7553], ["Hf", 0.6785, 0.484, 0.7004], ["O", 0.4179, 0.107, 0.8991], ["O", 0.8167, 0.6638, 0.9601], ["O", 0.6303, 0.9581, 0.7941], ["N", 0.748, 0.6545, 0.7317], ["Hf", 0.2632, 0.5739, 0.7578], ["O", 0.3218, 0.6654, 0.9577], ["Hf", 0.1912, 0.42, 0.8804], ["O", 0.779, 0.3677, 0.904], ["O", 0.1374, 0.8193, 0.7276], ["Nb", 0.8667, 0.8766, 0.7676], ["N", 0.508, 0.4814, 0.6757], ["O", 0.4486, 0.891, 0.8399], ["N", 0.4137, 0.1736, 0.8079], ["Hf", 0.819, 0.238, 0.8694], ["O", 0.8382, 0.1472, 0.958], ["Hf", 0.7457, 0.3592, 0.7987], ["O", 0.73, 0.8819, 0.7392], ["O", 0.0605, 0.7311, 0.8428], ["Nb", 0.2971, 0.2242, 0.8269], ["O", 0.0146, 0.8392, 0.7877], ["Nb", 0.163, 0.6601, 0.9354], ["O", 0.6199, 0.0161, 0.7242], ["Hf", 0.6548, 0.9963, 0.9337], ["O", 0.3227, 0.1316, 0.6689], ["O", 0.1924, 0.0724, 0.8513], ["O", 0.8221, 0.2083, 0.6751], ["Nb", 0.1117, 0.1775, 0.7489], ["O", 0.184, 0.8393, 0.9589], ["O", 0.9569, 0.3877, 0.841], ["Hf", 0.3541, 0.3371, 0.9306], ["O", 0.3292, 0.1598, 0.9542], ["O", 0.2281, 0.3726, 0.7468], ["Hf", 0.4535, 0.2064, 0.7593], ["O", 0.5182, 0.9775, 0.6715], ["O", 0.978, 0.2632, 0.8975], ["O", 0.7446, 0.5822, 0.8519], ["N", 0.0928, 0.5145, 0.7287], ["N", 0.9687, 0.6761, 0.9144], ["Hf", 0.7566, 0.0887, 0.7586], ["Hf", 0.3952, 0.7582, 0.8726], ["O", 0.1354, 0.4537, 0.795], ["O", 0.8711, 0.1131, 0.8461], ["O", 0.0132, 0.5145, 0.674], ["O", 0.6685, 0.3487, 0.9586], ["O", 0.6874, 0.6871, 0.9099], ["O", 0.4218, 0.3943, 0.847], ["O", 0.1748, 0.839, 0.6729], ["Hf", 0.5105, 0.8111, 0.7061], ["O", 0.9846, 0.9853, 0.9586], ["Hf", 0.0053, 0.1645, 0.9349], ["O", 0.9138, 0.8779, 0.8484], ["Hf", 0.8302, 0.8229, 0.7001], ["N", 0.7287, 0.7333, 0.7959], ["O", 0.0048, 0.9612, 0.6747], ["Hf", 0.0955, 0.5785, 0.8233], ["N", 0.4513, 0.6406, 0.7874], ["Nb", 0.3549, 0.4224, 0.7022], ["O", 0.4944, 0.3845, 0.7308], ["O", 0.9909, 0.9527, 0.7312], ["Hf", 0.203, 0.0165, 0.7002], ["Hf", 0.2575, 0.9746, 0.9223], ["O", 0.662, 0.1126, 0.8985], ["O", 0.5227, 0.822, 0.9099], ["Hf", 0.5108, 0.0491, 0.8117], ["Nb", 0.5836, 0.7708, 0.8117], ["O", 0.1783, 0.2263, 0.7934], ["O", 0.1799, 0.2245, 0.9048], ["N", 0.994, 0.5221, 0.9594], ["N", 0.5265, 0.0495, 0.953], ["O", 0.6393, 0.3235, 0.6701], ["O", 0.616, 0.1752, 0.772], ["N", 0.3866, 0.5159, 0.9027], ["O", 0.6722, 0.8248, 0.6766], ["N", 0.7714, 0.3502, 0.7207], ["Nb", 0.9372, 0.3611, 0.708], ["Nb", 0.897, 0.718, 0.8298], ["O", 0.17, 0.3098, 0.9593], ["O", 0.3443, 0.6971, 0.6746], ["O", 0.2701, 0.8086, 0.9041], ["O", 0.3715, 0.966, 0.7763], ["Nb", 0.1822, 0.8606, 0.7679], ["Hf", 0.0185, 0.0636, 0.8701], ["O", 0.3384, 0.7641, 0.7307], ["O", 0.2015, 0.1985, 0.7104], ["N", 0.5374, 0.3753, 0.9081]]}, "definitions": "The barrier for holes is the channel's valence edge less the insulator's, and that for electrons is the insulator's conduction edge less the channel's. By our own rule, the glass's valence edge passes over one filled level for every 20 anions, which in oxides usually puts it 0.2 to 0.7 eV under the highest, and with nitrogen can put it further. Its conduction edge passes over up to as many empty levels that are spread over fewer than ten atoms.", "run_times": ["r²SCAN and HSE06 on the channel's crystal (4 atoms): 11 s on 16 vCPUs (Intel Xeon).", "melt, quench and vibrations of the glass with PET-MAD, 6 runs (100 atoms): 852 to 2,712 s each on 4 vCPUs (AMD EPYC, Intel Xeon).", "r²SCAN relaxation of the glass in the DFT code, 6 runs (100 atoms): 165 to 1,984 s each on 16 vCPUs (AMD EPYC, Intel Xeon).", "levels of the glass in the DFT code, once with HSE06 and twice with dielectric-dependent PBE0, 6 runs (100 atoms): 348 to 822 s each on 16 vCPUs (AMD EPYC, Intel Xeon).", "melt and quench of the insulator on the channel with PET-MAD, 10 runs (283 atoms): 808 to 1,957 s each on 16 vCPUs (AMD EPYC, Intel Xeon).", "r²SCAN relaxation of the stack in the DFT code, 10 runs (373 atoms): 467 to 1,221 s each on 16 vCPUs (Intel Xeon)."]}